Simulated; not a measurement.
{"formula": "Y3Pt", "space_group": "Pnma", "property": "surface energy and work function", "of": {"face": "(0 1 0)", "termination": "Y, with YPt at 1.82 Å beneath it as cut"}, "method": {"name": "r²SCAN on a slab", "program": "dft", "known_error": "In our r²SCAN tests on four faces of Fe and Ni, work functions were 0.25 to 1.0 eV too low, and Fe's mean surface energy matched measurement; other magnets' are untested."}, "notes": ["The slab was started in the crystal's magnetic order, and no other was tried at the face.", "The surface stress is rough: in our test on one face of a metal, it went from 0.8 to 1.9 N/m with the mesh and the thickness.", "The cut breaks 21.8 Y–Y (3.59 to 3.64 Å) and 8.7 Y–Pt (3.44 Å) bonds per nm², for the two new faces together.", "The slab is bare and stoichiometric. A learned potential (PET-OMat) chose its cut and starting positions, from which r²SCAN relaxed it. A reconstruction may have been missed, and no other thickness was tried.", "The values leave out spin–orbit coupling."], "caution": "The crystal's structure or ground state is in some doubt; see the notes after the results.", "values": {"surface_energy_J_per_m2": 1.05, "work_function_eV": 2.89, "tensile_surface_stress_averaged_over_directions_N_per_m": 0.3, "outer_atoms_move_out_from_slab_middle_A": {"Y": -0.19}}, "structure": {"cell": {"a": 7.088, "b": 9.77, "c": 6.479}, "sites": [["Y", "4c", 0.03, 0.25, 0.1381], ["Y", "8d", 0.1729, 0.064, 0.6799], ["Pt", "4c", 0.3825, 0.25, 0.9466]], "relaxed_in": "r²SCAN", "starting_structure": "a calculated one from the Materials Project", "slab": {"atoms": 32, "thickness_A": 19.5, "surface_cell": {"a": 6.48, "b": 7.09, "gamma": 90.0}}}, "ground_state": {"method": "r²SCAN", "program": "dft", "energy_above_hull_meV_per_atom": 0, "magnetic_order": "ferromagnetic"}, "notes_on_the_results": {"notes": ["The remaining notes are on the crystal's structure and ground state.", "DFT often gives a metal weak moments that the real one lacks, so this one's may not be real."]}, "run_times": {"this_property": ["The learned potential PET-OMat, first guess at the structure, which DFT may not use (16 atoms): 12 s on 4 vCPUs (AMD EPYC).", "The learned potential PET-OMat, screening and relaxations of candidate slabs, 3 runs (at most 96 atoms): from 44 s (1 face) to 4.8 min (14 faces) on 16 vCPUs, summing to 6.3 min.", "r²SCAN relaxation in a fixed cell, 3 runs (32 atoms, spin-polarised, cell with vacuum): from 2.9 min (36 k-points, 4 steps) to 4.2 min (24 k-points, 5 steps) on 16 vCPUs (AMD EPYC), summing to 10 min.", "r²SCAN single point, 6 runs (spin-polarised): from 91 s (16 atoms, 504 k-points) to 4.4 min (32 atoms, 54 k-points, cell with vacuum) on 16 vCPUs (AMD EPYC), summing to 16 min.", "Together these used 8.8 vCPU-hours.", "These runs were for 3 cuts of its faces together."]}}